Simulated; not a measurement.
{"formula": "Ba3Y2WO9", "space_group": "P-3m1", "property": "spin–orbit splittings at the band edges", "method": {"name": "r²SCAN with spin–orbit coupling", "program": "dft", "known_error": "In our tests on 11 semiconductors with no atom heavier than tellurium, r²SCAN's split-off energies were typically 5% under the measured ones (in Carrier and Wei, arXiv:cond-mat/0403409), while its gaps are usually too narrow, and its spin splittings have had only one test against measurement (Sakano et al., arXiv:1205.3005)."}, "notes": ["The bands, and so the gap, were made self-consistent with spin–orbit coupling, with no atom moved.", "The crystal has an inversion, which with time reversal keeps every level twofold, so no band's spins are split.", "The remaining notes are on the crystal's structure and ground state.", "The gap in r²SCAN is typically 20 to 30% too narrow, by our tests."], "structure": {"cell": {"a": 6.041, "c": 7.373}, "sites": [["Ba", "1a", 0, 0, 0], ["Ba", "2d", "1/3", "2/3", 0.3137], ["Y", "2d", "1/3", "2/3", 0.8285], ["W", "1b", 0, 0, 0.5], ["O", "3e", 0.5, 0, 0], ["O", "6i", 0.1511, 0.8489, 0.6496]], "relaxed_in": "r²SCAN", "starting_structure": "a guess, made by putting other elements into another crystal's structure, and relaxing or resizing it with learned potentials"}, "values": {"r²SCAN_gap_without_the_coupling_eV": 2.94, "r²SCAN_gap_with_the_coupling_eV": 2.87, "valence_top_at": "A", "conduction_bottom_at": "Γ", "valence_spin_splitting_meV": 0, "valence_spin_splitting_coefficient_α_eV_Å": 0, "conduction_split_off_energy_eV": 0.35, "conduction_spin_splitting_meV": 0, "conduction_spin_splitting_coefficient_α_eV_Å": 0}, "ground_state": {"method": "r²SCAN", "program": "dft", "energy_above_hull_meV_per_atom": 0, "magnetic_order": "none"}, "notes_on_the_results": {"notes": ["Without the coupling, the valence edge at A has three levels within 98 meV. With it, the second pair of levels there lies 85 meV lower than the first, and the third 111 meV lower. The closest fit to one threefold level has a split-off energy of 35 meV. That doesn't count as a value, since unrelated levels can fit so small an energy by chance.", "Without the coupling, the conduction edge at Γ has three levels within 169 meV. With it, the second pair of levels there lies 139 meV higher than the first, and the third 438 meV higher. That fits one threefold level which the crystal field has split, with a split-off energy of 346 meV, though the levels' orbitals weren't examined."]}, "run_times": {"this_property": ["r²SCAN+SOC single point with band energies (15 atoms, 36 k-points, with a search for the band edges over many further k-points): 12 s on 16 vCPUs (AMD EPYC)."]}}